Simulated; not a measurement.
{"formula": "Co2IrPd", "space_group": "P4/mmm", "property": "Mössbauer parameters", "of": {"nucleus": "193Ir"}, "method": {"name": "r²SCAN", "program": "dft", "known_error": "These runs use the DFT code's usual PAW data, as the ground state did."}, "notes": ["The hyperfine field rests on the calculated magnetic order, leaves out its orbital and dipolar parts, which can be as large, and isn't given as a value. It has hardly been tested at this nucleus, and may be several times off.", "Spin–orbit coupling is left out, which can move the gradients at and beside Ir. In our tests it moved some heavy elements' by next to nothing, and Bi's in Bi₂Se₃ by over half.", "The gradients are those of the magnetic state, whose order, uneven filling of the orbitals or slight distortion can give a site a gradient or an asymmetry that the structure's symmetry forbids.", "The remaining notes are on the crystal's structure and ground state.", "r²SCAN puts the magnetic metals Cr, Fe and Co too low in energy beside many of their compounds, so one that has been made can seem unstable, most of all where that element is among its competing phases.", "The magnetic orders were compared without spin–orbit coupling, which is strong on Ir, and can change which is lowest.", "r²SCAN can give a metal moments that are too large, or that the real one lacks, and can choose the wrong order."], "structure": {"cell": {"a": 2.692, "c": 7.256}, "sites": [["Co", "2g", 0, 0, 0.2447], ["Ir", "1c", 0.5, 0.5, 0], ["Pd", "1d", 0.5, 0.5, 0.5]], "relaxed_in": "r²SCAN", "starting_structure": "a calculated one from the Alexandria database"}, "values": {"sites": {"Ir": {"isomer_shift_mm_per_s": 0.41, "quadrupole_splitting_mm_per_s": 0.38, "Vzz_1e21_V_per_m2": 2.44, "asymmetry": 0, "Vzz_axis": "along c", "contact_hyperfine_field_T": null}}}, "ground_state": {"method": "r²SCAN", "program": "dft", "energy_above_hull_meV_per_atom": 64, "magnetic_order": "ferromagnetic"}, "notes_on_the_results": {"notes": ["The parameters are for atoms at rest. Velocities are for the γ ray of 73 keV. The splitting has the sign of eQVzz, for the ground level's tabulated quadrupole moment Q of +751 mb (Stone, IAEA, INDC(NDS)-0833, 2021).", "At Ir the calculation gives a contact hyperfine field of −69.9 T, counted as positive along the crystal's net spin moment.", "By Löwdin's projections in the DFT code, Ir's d orbitals hold 8.07 electrons, and dxy + dx²−y² − (dxz + dyz)/2 − dz² is −0.14, with z along the axis of Vzz. These counts move charge from anions to cations, so they compare only between sites with like neighbours, and to about 0.03 electron. A positive imbalance makes Vzz more positive, but uneven p orbitals, which aren't counted, often outweigh it.", "The isomer shift is against Ir metal, from the density at the nucleus by a straight line that is fitted to the measured shifts of 7 sites. So few sites make the known error itself unsure, and five of them are complex ions, which we calculated in salts of our own choice."]}, "run_times": {"this_property": ["r²SCAN single point with electric field gradients (4 atoms, 18,502 k-points, spin-polarised): 54 s on 16 vCPUs (Intel Xeon).", "r²SCAN single point with electric field gradients on a coarser k-mesh as a check (4 atoms, 7,200 k-points, spin-polarised): 1.9 min on 4 vCPUs (Intel Xeon).", "r²SCAN single point (4 atoms, 3,888 k-points, spin-polarised): 56 s on 4 vCPUs (AMD EPYC).", "Together these used 26 vCPU-minutes."]}}